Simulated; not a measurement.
{"formula": "Bi2TeO6", "space_group": "Cmce", "property": "point defect", "of": {"defect": "O vacancy", "site": ["O", "8e", 0.25, 0.2483, 0.25]}, "method": {"name": "r²SCAN supercell at one k-point, searched from several starting structures in PBEsol, corrected for its size, and set against HSE06's band edges, with the energies of the states that are stable or nearly so from a larger supercell of 180 atoms", "program": "VASP 6.6.1, with our DFT code for the band edges and the permittivity, and pydefect 0.10.1 for the correction", "known_error": "Seven anion vacancies' levels were 0.6 eV from measured ones on average; formation energies were 0.5 eV off for Schottky and Frenkel pairs, nearly all in halides, and a like calculation of neutral oxygen vacancies was 0.8 eV off; those tests had no larger supercell."}, "notes": ["The remaining notes are on the crystal's structure and ground state.", "A real form can lie above another if it is made at high pressure or temperature. DFT can also misrank two forms, as r²SCAN puts rutile above anatase, and hcp Co above bcc."], "caution": "Some of these results are doubtful; see the notes after them.", "values": {"host_band_gap_eV": 2.84, "stable_charges": null, "transition_levels": [{"charges": "+2/+1", "above_valence_band_eV": null, "below_conduction_band_eV": null}], "formation_energy_with_fermi_level_at_valence_band_top_eV": {"+2": -2.32, "+1": null}, "formation_energy_with_fermi_level_in_mid_gap_eV": 0.51, "growth_for_these_energies": {"chemical_potentials_from_elements_at_0_K_eV": {"O": -0.71}, "in_equilibrium_with": ["solid Bi₆Te₂O₁₅", "solid BiTeO₄ from the Materials Project"]}}, "structure": {"cell": {"a": 5.387, "b": 16.665, "c": 5.386}, "sites": [["Bi", "8f", 0, 0.1729, 0.4869], ["Te", "4a", 0, 0, 0], ["O", "8e", 0.25, 0.2483, 0.25], ["O", "8e", 0.25, 0.4721, 0.25], ["O", "8f", 0, 0.1094, 0.0778]], "relaxed_in": "r²SCAN", "starting_structure": "a calculated one from the Materials Project"}, "ground_state": {"method": "r²SCAN", "program": "our DFT code", "energy_above_hull_meV_per_atom": 8, "magnetic_order": "none"}, "notes_on_the_results": {"notes": ["By its imaginary polar vibration the perfect crystal would distort at 0 K, and these numbers are for the undistorted form.", "Charges from +2 to 0 were calculated, in a supercell of 72 atoms whose images lie 10.3 Å apart. There, at one mean-value k-point, away from Γ, VASP relaxed 25 defect structures with PBEsol, and then, with r²SCAN, the best at each charge that the defect held. A relaxation stops, often at its first step in the second functional, once it is predicted to gain under 4 meV more in the first or 8 meV in the second, and that gain is counted. One that runs out of steps may have up to 50 meV left. The size correction (after Kumagai and Oba) uses a static permittivity taken as 20 to over 200 by axis. In our DFT code's perturbation theory with r²SCAN a polar vibration is imaginary, at 25i cm⁻¹, so the crystal has no static permittivity of its own, and that vibration is taken as real and very soft. Each of three sites of O had its own search through the charges. The numbers here are for the site O1, on which the defect costs least in r²SCAN, to within 0.1 eV, in mid-gap.", "Aligned by the mean electrostatic potential, HSE06's valence-band top lies 0.58 eV below r²SCAN's, and its conduction-band bottom 0.28 eV above r²SCAN's, whose gap is 1.98 eV with the supercell's settings. These values leave out spin–orbit coupling, which hardly changes the ground state's gap. Unless it is said below, a deep level stays put while those edges move, so its depth changes by that edge's shift.", "With r²SCAN, VASP also relaxed the states that are stable or nearly so in a larger supercell, of 180 atoms whose images lie 13.9 Å apart, and corrected them likewise. That changed their energies by +0.15 eV at +2 and +0.06 eV at 0. The results include those changes, while the structures and any other state's energy are the first cell's. Counting from the valence-band top, the first cell alone gave (+2/0) unsettled at 1.63 eV. A still larger cell might move the formation energy by up to as much again, either way.", "The level (+2/+1) isn't settled: at a charge of +1, the search for a trapped electron found only one that has at most a quarter of its orbital on any one atom, and whose depth this method can't give. Whatever that state's energy, the charges +2 and 0 cross 1.59 eV above the valence-band top and 1.25 eV below the conduction-band bottom.", "At a charge of +2, its 4 nearest Bi (at first 2.24 to 2.36 Å away) move about 0.25 Å outwards, and its 4 nearest O (at first 2.69 Å away) move about 0.2 Å inwards. At a charge of 0, one O atom nearby moves 2.7 Å, into the empty site (so that the vacancy is then on that atom's site), and then has 4 Bi at 2.25 to 2.40 Å and 4 O at 2.68 to 2.71 Å.", "By these energies the crystal can't form from O₂ at 1000 K and 1 bar (−1.10 eV for O), so the growth that needs the least of that gas is taken, whether or not it is the best.", "No run was made at a negative charge, since the search stops where PBEsol shows no level of the defect's own for more electrons, so such a state isn't ruled out.", "The levels on the other sites are only for information, and are from r²SCAN's energies in the first supercell, counted from HSE06's valence-band top. On O3 it costs 0.42 eV more in mid-gap, and has (+2/0) at 1.07 eV. On O2 it costs 1.21 eV more in mid-gap, and has (+2/0) at 1.66 eV; (0/−2) at 2.03 eV. Another site is within 0.1 eV of the cheapest somewhere in the gap, and its acceptor level may differ from the reported site's by over 0.25 eV, so the real crystal may have both sites' levels.", "These further numbers aren't settled. At a charge of +1 the search for a trapped electron found one that is bound by 0.09 eV, but only 20% of it lies on its leading atom. The distortion that traps the electron costs 0.91 eV, so that its light would peak at 1.84 eV.", "Whether a charge more negative than +1 is stable isn't known, since that turns on an energy that this method can't give.", "These numbers aren't settled, and are only for information. The charges that came out stable are +2 and 0. With the Fermi level at the valence-band top, the formation energy came out at 0.51 eV or less at a charge of +1 and 0.85 eV at 0. A bound isn't a run's energy, but that of the next charge with a weakly bound carrier added. Counted from the valence-band top, the runs put the level (+2/0) at 1.59 eV.", "With the Fermi level less than 1.16 eV above the valence-band top its energy is below zero, so it would form until it had pushed the Fermi level back.", "At a charge of 0 the vacancy has moved from the site that is named to a neighbouring one, which may be of another kind. Only the nearest neighbours are listed, so longer bonds may be left out. An element's sites are numbered in the order in which the structure lists them. In such a compound of Bi, HSE06's gap may be too wide as well as too narrow, and the levels' depths err with it. The edges' error also passes into the formation energies of charged states, and of those with a shallow or localised carrier.", "The remaining notes are on the crystal's structure and ground state.", "The crystal lies 8 meV per atom above another structure of this formula, one from our own calculations in space group P2_1/c.", "Without spin–orbit coupling, a wide gap in r²SCAN of an oxide of Bi is typically within about 10% of the measured edge of absorption."]}, "run_times": {"this_property": ["Our DFT code, r²SCAN single point (18 atoms, 36 k-points): 10 s on 4 vCPUs (Intel Xeon Platinum 8488C).", "Our DFT code, HSE06 single point with band energies (18 atoms, 36 k-points, bands at 4 k-points): 83 s on 16 vCPUs (AMD EPYC).", "Our DFT code, r²SCAN single point with band energies (18 atoms, 100 k-points, bands at 4 k-points): 12 s on 4 vCPUs (Intel Xeon 6975P-C).", "Our DFT code, r²SCAN DFPT Γ-point phonons, permittivity and Born charges with their ground state (18 atoms, 75 k-points, further k-points of its own for the field's response): 50 s on 16 vCPUs (AMD EPYC).", "pydefect, finite-size charge corrections, 31 runs: 2 to 6 s each on 4 vCPUs, summing to 92 s.", "Its runs, timed or not, include those on the perfect crystal, and any on an element, but not those behind its hull of competing phases."]}}